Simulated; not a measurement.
{"material": "amorphous Be₂Pr₂O₅ on GaN", "family": "amorphous insulators on GaN and silicon carbide", "design": {"channel": "GaN", "host": "Pr", "guest": "Be", "share": 0.5, "nitrogen": 0}, "what": "one cell of amorphous Be₂Pr₂O₅", "formula": "Be24Pr24O60", "method": "Quenched from the melt with the learned potential PET-MAD, which also gave the vibrations, and relaxed with its cell in r²SCAN (our DFT code). The gap with vibrations is from one snapshot, so its difference from the gap at rest is noisy. A gap is at Γ. It passes over one filled level for every 20 anions, and up to as many empty ones that are spread over fewer than ten atoms. The optical permittivity is from r²SCAN in VASP.", "check_against_measurements": {"summary": "Barriers for holes were compared with 18 photoemission values from three groups, mostly of simple oxides on GaN. A change of insulator within one group's values was 0.63 eV off, against 1.03 eV for predicting no change, but among the metal oxides alone it was hardly better than predicting no change. Barriers for electrons failed the same check (1.6 eV off, no better than no change), and oxynitrides, the interface's own dipole and the other properties are unchecked.", "properties": {"barrier for holes": {"bar": "missed, with an error in a change of 0.63 eV, where 0.5 was allowed and predicting no change gives 1.03", "least_change_taken_as_resolved": "0.65 eV"}}, "failed": {"barrier for electrons": "an error in a change of 1.63 eV, against a bar of 0.50 and 1.60 for predicting no change"}}, "known_limit": "Against 12 measured cases on GaN and SiC, ten of this method's conduction edges were within about 0.8 eV, as often high as low. MgO's was about 3 eV too low, and that of an oxide of Al and Ti 1.5 eV too high. So a change in the barrier for electrons between insulators was no better than predicting none. Where our DFT code holds a lanthanide's 4f shell in the core, it uses pslibrary's PAW files with an added f projector. That projector was set by agreement with VASP, so a repeat in VASP isn't wholly independent.", "caveats": ["The learned potential treated Pr as La. DFT has Pr with its 4f shell in the core, so the edges leave out any 4f levels.", "By our own rule, a cell is partly crystallised if its cations' strongest Bragg peak is over half a perfect crystal's. Glassy ones have 0.15 to 0.4 of it, and some lie between.", "The hybrid's gaps of these glasses can miss those of real films by about 2 eV either way. Silica's is 9.9 eV against a measured 8.9 (Afanas'ev and Stesmans, 2000), and MgO's barriers on GaN are 2.3 eV for holes and 0.1 for electrons, against a measured 1.2 and 2.8 (Supardan and colleagues, 2019)."], "quench_ps": 14.4, "partly_crystallised": false, "density_g_cm3": 5.414, "optical_permittivity_zz": 3.699, "gap_ev": {"r2scan": 4.142, "hse06": 5.165, "dielectric_dependent_pbe0": 6.093, "dielectric_dependent_pbe0_with_vibrations": 5.697}, "cations": {"Be": {"anions_around": 3.542, "median_bond_angstrom": 1.595}, "Pr": {"anions_around": 7.417, "median_bond_angstrom": 2.515}}, "largest_force_left_ev_angstrom": 0.054, "structure_from_learned_potential": {"lattice_angstrom": [[11.228, 0.0, 0.0], [0.0, 11.228, 0.0], [0.0, 0.0, 11.228]], "sites_fractional": [["Pr", 0.6459, 0.8821, 0.5205], ["Be", 0.7438, 0.766, 0.9968], ["Pr", 0.1037, 0.0514, 0.4032], ["O", 0.0318, 0.0485, 0.9064], ["Be", 0.1352, 0.2403, 0.235], ["O", 0.5014, 0.3997, 0.8832], ["Be", 0.7725, 0.7395, 0.7078], ["Pr", 0.2108, 0.0555, 0.0489], ["O", 0.0537, 0.4765, 0.6789], ["O", 0.2473, 0.2729, 0.1513], ["O", 0.2447, 0.9276, 0.5005], ["Pr", 0.8216, 0.1184, 0.9684], ["O", 0.4108, 0.1131, 0.0375], ["O", 0.2904, 0.3585, 0.7645], ["O", 0.2829, 0.539, 0.5432], ["O", 0.0228, 0.8127, 0.5205], ["Pr", 0.0656, 0.3209, 0.8337], ["Pr", 0.7991, 0.9706, 0.2331], ["Be", 0.8289, 0.6144, 0.8985], ["Pr", 0.5352, 0.2219, 0.4959], ["Be", 0.6985, 0.2013, 0.2132], ["Be", 0.962, 0.5702, 0.7202], ["O", 0.0878, 0.8653, 0.0731], ["O", 0.651, 0.0939, 0.8454], ["Pr", 0.5291, 0.7119, 0.2026], ["O", 0.4427, 0.2549, 0.2991], ["O", 0.2512, 0.7118, 0.1718], ["Be", 0.1082, 0.0497, 0.7951], ["Be", 0.4296, 0.428, 0.3256], ["O", 0.7592, 0.4959, 0.8585], ["O", 0.2037, 0.2201, 0.3648], ["O", 0.0466, 0.6243, 0.0899], ["O", 0.7704, 0.7361, 0.849], ["O", 0.686, 0.5774, 0.2901], ["O", 0.8824, 0.4755, 0.4167], ["Pr", 0.8442, 0.2788, 0.3937], ["O", 0.4625, 0.0006, 0.4671], ["Be", 0.0922, 0.8804, 0.2058], ["O", 0.0623, 0.1242, 0.192], ["Be", 0.6158, 0.0392, 0.7273], ["Pr", 0.6848, 0.3164, 0.7756], ["O", 0.9981, 0.2106, 0.5159], ["O", 0.8245, 0.8612, 0.6517], ["Pr", 0.194, 0.4894, 0.1557], ["O", 0.6022, 0.7624, 0.0138], ["Pr", 0.8846, 0.0696, 0.6354], ["Be", 0.3068, 0.2277, 0.7343], ["O", 0.2913, 0.4238, 0.3271], ["O", 0.6787, 0.3478, 0.2155], ["O", 0.6395, 0.1011, 0.1236], ["O", 0.0268, 0.3387, 0.2438], ["Be", 0.9325, 0.8572, 0.418], ["Pr", 0.4863, 0.0413, 0.2517], ["O", 0.4149, 0.8824, 0.1325], ["O", 0.4691, 0.4892, 0.6789], ["O", 0.9894, 0.8452, 0.2874], ["O", 0.887, 0.9943, 0.4292], ["O", 0.8412, 0.1858, 0.1886], ["O", 0.2005, 0.7581, 0.6588], ["O", 0.202, 0.1453, 0.774], ["Pr", 0.5161, 0.9498, 0.9524], ["Be", 0.3081, 0.8343, 0.2151], ["Pr", 0.1138, 0.406, 0.4646], ["O", 0.9683, 0.609, 0.8571], ["Be", 0.3057, 0.2842, 0.2878], ["Be", 0.4136, 0.494, 0.5511], ["Be", 0.8958, 0.7595, 0.5674], ["O", 0.2126, 0.9381, 0.2475], ["O", 0.4873, 0.4848, 0.2046], ["O", 0.4165, 0.177, 0.6724], ["O", 0.0932, 0.5753, 0.3433], ["O", 0.3822, 0.8057, 0.3509], ["O", 0.7056, 0.3377, 0.5558], ["Be", 0.3633, 0.9139, 0.4337], ["Pr", 0.8181, 0.427, 0.0616], ["Be", 0.1476, 0.733, 0.0745], ["Pr", 0.9785, 0.8375, 0.8975], ["O", 0.4959, 0.4538, 0.4477], ["O", 0.5327, 0.9298, 0.7275], ["O", 0.1504, 0.4785, 0.9368], ["Pr", 0.2125, 0.7075, 0.4386], ["O", 0.6462, 0.7011, 0.6435], ["O", 0.6728, 0.1464, 0.346], ["O", 0.1675, 0.7172, 0.927], ["O", 0.807, 0.6415, 0.0439], ["O", 0.8741, 0.6441, 0.6462], ["Be", 0.6181, 0.4659, 0.2488], ["Be", 0.2866, 0.7855, 0.8965], ["Be", 0.4209, 0.4015, 0.7749], ["Pr", 0.7081, 0.5443, 0.5086], ["O", 0.8269, 0.7574, 0.4367], ["O", 0.9646, 0.2835, 0.018], ["O", 0.8125, 0.8954, 0.0249], ["O", 0.7022, 0.2916, 0.9807], ["O", 0.6748, 0.078, 0.6092], ["O", 0.0751, 0.9589, 0.6999], ["Be", 0.9724, 0.2325, 0.1544], ["Be", 0.108, 0.8501, 0.6229], ["O", 0.3006, 0.9227, 0.8899], ["O", 0.63, 0.8787, 0.2939], ["Be", 0.0741, 0.5944, 0.9526], ["Pr", 0.3386, 0.9756, 0.6851], ["Pr", 0.2409, 0.5786, 0.7519], ["Pr", 0.5702, 0.6266, 0.8323], ["Pr", 0.9084, 0.6339, 0.2705], ["Pr", 0.5012, 0.2936, 0.0648], ["O", 0.3871, 0.7043, 0.8521], ["O", 0.8732, 0.2235, 0.7811]]}, "structure_after_r2scan": {"lattice_angstrom": [[11.305, -0.144, 0.142], [-0.144, 11.09, 0.015], [0.142, 0.015, 11.154]], "sites_fractional": [["Pr", 0.6583, 0.8879, 0.5235], ["Be", 0.7408, 0.76, 0.0006], ["Pr", 0.1046, 0.0506, 0.4114], ["O", 0.9937, 0.0288, 0.8559], ["Be", 0.137, 0.2378, 0.2342], ["O", 0.4948, 0.397, 0.8829], ["Be", 0.7766, 0.7375, 0.7096], ["Pr", 0.219, 0.0671, 0.0417], ["O", 0.0548, 0.4764, 0.6752], ["O", 0.2511, 0.2726, 0.1475], ["O", 0.2463, 0.919, 0.495], ["Pr", 0.817, 0.1154, 0.9683], ["O", 0.4179, 0.1073, 0.0473], ["O", 0.2835, 0.36, 0.7634], ["O", 0.2786, 0.543, 0.5393], ["O", 0.0294, 0.8156, 0.515], ["Pr", 0.0654, 0.3243, 0.8299], ["Pr", 0.8037, 0.9737, 0.2376], ["Be", 0.8229, 0.6069, 0.8989], ["Pr", 0.5301, 0.2219, 0.4932], ["Be", 0.6994, 0.1989, 0.2168], ["Be", 0.962, 0.5665, 0.7191], ["O", 0.0935, 0.8748, 0.0687], ["O", 0.6509, 0.0874, 0.8485], ["Pr", 0.5359, 0.7117, 0.2067], ["O", 0.4384, 0.2395, 0.2987], ["O", 0.2442, 0.7117, 0.1694], ["Be", 0.1059, 0.0517, 0.7792], ["Be", 0.4266, 0.4475, 0.3289], ["O", 0.7491, 0.4917, 0.8596], ["O", 0.2005, 0.2243, 0.3646], ["O", 0.0393, 0.6291, 0.088], ["O", 0.7717, 0.7319, 0.8522], ["O", 0.6905, 0.58, 0.2958], ["O", 0.8831, 0.4716, 0.4126], ["Pr", 0.8389, 0.272, 0.4039], ["O", 0.4651, 0.9933, 0.4736], ["Be", 0.0962, 0.8955, 0.2024], ["O", 0.0622, 0.12, 0.192], ["Be", 0.6189, 0.0362, 0.728], ["Pr", 0.679, 0.3076, 0.7766], ["O", 0.9957, 0.215, 0.519], ["O", 0.836, 0.8604, 0.6577], ["Pr", 0.1848, 0.4893, 0.1551], ["O", 0.6011, 0.7548, 0.012], ["Pr", 0.8922, 0.0703, 0.6491], ["Be", 0.302, 0.2261, 0.7481], ["O", 0.2938, 0.4282, 0.3219], ["O", 0.6777, 0.3472, 0.2174], ["O", 0.6475, 0.0927, 0.1285], ["O", 0.0331, 0.3386, 0.2402], ["Be", 0.9344, 0.86, 0.4173], ["Pr", 0.4901, 0.0326, 0.2522], ["O", 0.4216, 0.8732, 0.1314], ["O", 0.4539, 0.5037, 0.6838], ["O", 0.9905, 0.8543, 0.284], ["O", 0.8865, 0.9964, 0.435], ["O", 0.8421, 0.1886, 0.1934], ["O", 0.1994, 0.7707, 0.6646], ["O", 0.2001, 0.1474, 0.8135], ["Pr", 0.5113, 0.9392, 0.9489], ["Be", 0.3093, 0.8325, 0.21], ["Pr", 0.1082, 0.4056, 0.4619], ["O", 0.9638, 0.5987, 0.8589], ["Be", 0.3079, 0.2846, 0.2864], ["Be", 0.4078, 0.5009, 0.5528], ["Be", 0.904, 0.76, 0.5693], ["O", 0.2209, 0.9438, 0.2441], ["O", 0.494, 0.4887, 0.2078], ["O", 0.4059, 0.1769, 0.674], ["O", 0.089, 0.5752, 0.3372], ["O", 0.3838, 0.7994, 0.3474], ["O", 0.6952, 0.3412, 0.5562], ["Be", 0.3675, 0.9055, 0.4342], ["Pr", 0.818, 0.4186, 0.0595], ["Be", 0.1444, 0.7368, 0.0734], ["Pr", 0.9707, 0.8249, 0.9073], ["O", 0.4918, 0.4567, 0.4508], ["O", 0.535, 0.9255, 0.7246], ["O", 0.149, 0.48, 0.9382], ["Pr", 0.2098, 0.7054, 0.4322], ["O", 0.6519, 0.7016, 0.645], ["O", 0.6698, 0.1435, 0.3505], ["O", 0.1629, 0.7182, 0.9238], ["O", 0.8035, 0.6351, 0.0478], ["O", 0.8765, 0.6411, 0.646], ["Be", 0.6224, 0.4676, 0.2522], ["Be", 0.2838, 0.788, 0.8957], ["Be", 0.4131, 0.4054, 0.7773], ["Pr", 0.7138, 0.5474, 0.5071], ["O", 0.8318, 0.7567, 0.44], ["O", 0.9671, 0.2755, 0.0161], ["O", 0.8128, 0.8897, 0.0344], ["O", 0.695, 0.2853, 0.9845], ["O", 0.6814, 0.0841, 0.6126], ["O", 0.105, 0.999, 0.6532], ["Be", 0.9749, 0.2299, 0.1554], ["Be", 0.1278, 0.8677, 0.6013], ["O", 0.3031, 0.9266, 0.8898], ["O", 0.6365, 0.872, 0.3037], ["Be", 0.0713, 0.5933, 0.9521], ["Pr", 0.343, 0.971, 0.6809], ["Pr", 0.2419, 0.5844, 0.7497], ["Pr", 0.5684, 0.6244, 0.8308], ["Pr", 0.9073, 0.639, 0.2686], ["Pr", 0.5017, 0.2954, 0.0731], ["O", 0.3862, 0.7087, 0.8552], ["O", 0.8682, 0.2336, 0.7833]]}, "run_times": ["r²SCAN and HSE06 on the channel's crystal in our DFT code (4 atoms): 11 s on 16 vCPUs (Intel Xeon).", "melt, quench and vibrations of the glass with PET-MAD, 6 runs (108 atoms): 1,600 to 2,698 s each on 4 vCPUs (AMD EPYC).", "r²SCAN relaxation of the glass in our DFT code, 6 runs (108 atoms): 219 to 462 s each on 16 vCPUs (Intel Xeon).", "levels of the glass in our DFT code, once with HSE06 and twice with dielectric-dependent PBE0, 6 runs (108 atoms): 269 to 442 s each on 16 vCPUs (Intel Xeon).", "melt and quench of the insulator on the channel with PET-MAD, 10 runs (294 atoms): 1,311 to 3,150 s each on 16 vCPUs (AMD EPYC).", "r²SCAN relaxation of the stack in our DFT code, 10 runs (384 atoms): 523 to 1,218 s each on 16 vCPUs (Intel Xeon)."]}